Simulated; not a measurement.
{"property": "capture of carriers at a defect's level", "host": "wurtzite GaN", "formula": "GaN", "space_group": "P6_3mc", "defect": "K on a site of Ga", "symbol": "K_Ga", "level": "(+2/+1)", "series": ["Capture at the levels of K_Ga in wurtzite GaN", "Capture at the (+2/+1) level of K_Ga in wurtzite GaN, alone and with a neighbouring defect", "Capture at the (+2/+1) level of defects on a site of Ga in wurtzite GaN", "Capture at the (+2/+1) level of K on a cation's site, in several hosts"], "method": "Every value is calculated by DFT, and not measured, in our plane-wave PAW DFT code. Each is under its method's name: the screened hybrid HSE06; DD-r²SCAN, which is r²SCAN with a share of 1/ε∞ = 0.184 of unscreened exact exchange; the middle-range hybrid HISS; or plain r²SCAN, whose gap is too narrow. The cell has 156 sites, on r²SCAN's lattice, with one mean-value k-point and smooth cutoffs centred on 480 eV (HSE06 and HISS) and 510 eV (DD-r²SCAN and r²SCAN). Each charge's start came from a search of many sites, shapes and spins in r²SCAN and HSE06. HSE06 relaxed those starts. To find two states that a downhill path joins, one charge's structure is then given the other charge and relaxed. Each method relaxed both states at those spins, and followed each along the line through the minima, with closed shells kept unpolarised. Lower electronic states were searched for at both minima's structures, and not at the other points. The points take a looser SCF tolerance than the default, which moved a test's energy by under 0.2 meV. Where the carrier leaves its orbital on the defect, the difference of the two curves is extended as a straight line. Levels have Kumagai and Oba's correction (Phys. Rev. B 89, 195205), and count from that method's own band edges. The ions beyond the cell are added, as a second vibration that a point charge displaces, to the relaxation energies, Huang–Rhys factors, light, barriers and cross-sections. Cross-sections follow Alkauskas, Yan and Van de Walle (Phys. Rev. B 90, 075202), on each method's anharmonic curves. All take HSE06's electron–phonon coupling with the bands within 26 meV of the edge, uncorrected for the cell's charge, and a point charge's Sommerfeld factor at HSE06's harmonic mean mass. That analysis is by our own code. There is no spin–orbit coupling, dispersion term, vibrational entropy or narrowing of the gap by vibrations.", "lab_check": {"result": "This kind missed most of the marks that were set before it was compared with measurements. Only its levels passed. The figures are HSE06's, mostly for Si, Ge and GaN, and no gate oxide or silicon nitride was checked.", "levels": "Passed in HSE06 and DD-r²SCAN, and missed in the other two. 55 of 57 were found, and missed by 0.13 eV on average (10% of the gap), and by up to 0.67. DD-r²SCAN's missed by 0.13, HISS's by 0.18 and r²SCAN's by 0.28. Differences within a host missed by 0.14 eV, which is 90% of their mean size, though those over 0.2 eV had the right sign in 93% of pairs. The only three in oxides (Ga₂O₃ and ZnO) were all about 0.4 eV too shallow (34 to 71% of their depth). HSE06's gaps of GaN and AlN are 8% too narrow, and the other hybrids' 5 to 16% too wide. Oxides' gaps may be further off.", "relaxation_energies": "Missed. 20 were too large by 0.17 eV on average (53% of the measured mean), as an offset and not a factor, and the other hybrids' were larger still. In GaN about 0.07 eV of that comes from how the measured ones are defined. Changes within a host were good to 28%, and those over 0.1 eV had the right sign in 96% of pairs. Ten phonon energies were 37% too low, largely as they leave out the ions beyond the cell.", "light": "Missed. All 16 energies were too low, by 0.45 eV on average (17%; DD-r²SCAN's missed by 12% and HISS's by 11%) and by up to 1.3 in ZnO, though changes over 0.2 eV within a host all had the right sign. Ten widths in GaN were within 11% on average, but their order was unreliable.", "cross_sections": "Missed badly. 30 of 44 got a value. The 16 that release under three times their relaxation energy were off by a median factor of 10, and by up to 10⁵. The other 14 were off by a median factor of about 6,000, and by up to 10¹⁰ or more, nearly all too low, as were all 7 at attractive centres.", "barriers": "Missed. The cross-sections' own had a value for only 11, which missed by 0.02 eV on average, or as much as their size. Of the 16 classical barriers on the curves, 8 were under 0.1 eV, and the rest were 0.12 to 2.3 eV. So a high barrier or a small cross-section here doesn't show that the real capture is slow."}, "known_error": "A random sample, of 69 levels of 25 defects, was repeated in HSE06 in a cell about twice as large, at one k-point. In gaps over 2 eV the levels moved by 0.3% of the gap on average, the relaxation energies by 1.5% of their mean and the barriers by 5% of theirs. In narrower gaps those were 1.3%, 7% and 27%, the last mostly in a few cases. Cross-sections typically moved under twofold, but at worst by over 10⁵ (in Ge). By the later, fuller set of those repeats, about one in nine distances between the minima, and one in seven Huang–Rhys factors, moved by 10% or more. Searching 26 crossings in all coordinates changed their barriers by about 20% of their mean, and lowered 5 by over 0.1 eV. In a small cell, VASP's HSE06 repeated 172 sums of the two relaxation energies to 0.3% of their mean in the wider gaps, and to 0.5% in the narrower. In one more it ended in another electronic state, and was 55% higher. A barrier that rests on an extended curve is rough. Searching 47 defects again, with three times the random moves, found a state that was over 0.1 eV lower at 5 of their 154 stable charges (3%), all in oxides.", "definitions": "Q is the mass-weighted distance along the straight line from the higher charge's minimum (x = 0) to the lower's (x = 1). A charge's relaxation energy is its energy at the other's structure above its own minimum. Its phonon energy is from the cell's curvature along Q about that minimum, and its Huang–Rhys factor counts the phonons in its relaxation. A barrier on the curves is the least classical energy at which the two states meet, with the carrier at its band's edge. Tunnelling or a crossing off the line can make a real activation energy far lower, and a repulsive centre's field adds to it. Marcus's is (released − λ)²/4λ, for the mean relaxation energy λ, where the two are within twofold. A capture is inverted if it releases more than the final charge's relaxation energy. Light's energies are vertical ones, between the level and that band's edge. They're given where they lie in the gap and both charges keep the carrier on the defect, and don't show that it glows. A width is at half height, for a Gaussian. It takes one vibration along the line for all those in the cell, and so is narrower than they would give wherever soft and stiff ones both take part. A cross-section is for direct capture by many phonons alone, into one final structure, and is the coefficient over √(3kT/m), with the density-of-states mass. It leaves out capture through excited or hydrogen-like states, other vibrations, Auger capture and light, so a real one can be far larger. The carrier is taken to be in its band, though many oxides trap holes by themselves. A host's atom between the sites, with an empty site beside it, has sometimes just swung aside by about 1 Å, with its bonds whole. A small v is a vacancy.", "notes_with_values_in_HSE06_unless_they_name_another_method": ["Some of these results are doubtful; see the notes after them."], "band_gap_eV": {"HSE06": 3.21, "HISS": 4.06}, "level_above_valence_band_eV": {"HSE06": 0.3, "HISS": 0.72}, "distance_between_the_minima_u½Å": {"HSE06": 2.31, "HISS": 2.31}, "longest_move_of_an_atom_Å": {"HSE06": 0.19, "HISS": 0.18}, "part_of_each_relaxation_energy_from_ions_beyond_the_cell_eV": 0.14, "states": [{"charge": 2, "net_spin_μB": 0, "structure_in_HSE06": "One K lies on a 4-fold site of Ga, with 5 N at 2.38 to 3.12 Å.", "relaxation_is_a_rough_one_from_an_extended_curve_in": "r²SCAN", "relaxation_energy_eV": {"HSE06": 0.64, "HISS": 0.75}, "phonon_energy_meV": {"HSE06": 28, "HISS": 30}, "Huang_Rhys_factor": {"HSE06": 19.0, "HISS": 22.0}}, {"charge": 1, "net_spin_μB": 1, "structure_in_HSE06": "One K lies on a 4-fold site of Ga, with 5 N at 2.36 to 3.21 Å.", "relaxation_energy_eV": {"HISS": 0.77}, "phonon_energy_meV": {"HSE06": 29, "HISS": 32}, "Huang_Rhys_factor": {"HSE06": 16.0, "HISS": 21.0}}], "electron_capture": {"reaction": "K_Ga(+2) + e⁻ → K_Ga(+1)", "centre": "attractive", "energy_released_eV": {"HSE06": 2.91, "HISS": 3.34}, "barrier_rests_on_an_extended_curve_in": "HSE06, DD-r²SCAN, HISS and r²SCAN", "barrier_on_the_curves_eV": {"HSE06": "1.6 to 2.3, by whether the extension is straight or follows the carrier's eigenvalue, whose 1.6 is usually the nearer"}, "Marcus's_barrier_eV": {"HSE06": 2.22, "HISS": 2.19}, "emitted_light_eV": {"HSE06": 2.35, "HISS": 2.57}, "its_width_at_0_K_eV": {"HISS": 0.42}, "doubts_on_the_cross_section": "An attractive centre often captures much faster through its hydrogen-like states.", "direct_multiphonon_cross_section_at_300_K_cm²": {"HISS": "under 1e-24"}, "in_HSE06": {"coupling_eV_per_u½Å": 0.0078, "coupling_taken_at": "K_Ga(+1)", "Sommerfeld_factor_at_300_K": 15.0}}, "hole_capture": {"reaction": "K_Ga(+1) + h⁺ → K_Ga(+2)", "centre": "repulsive", "energy_released_eV": {"HSE06": 0.3, "HISS": 0.72}, "barrier_rests_on_an_extended_curve_in": "r²SCAN", "barrier_on_the_curves_eV": {"HSE06": 0.05, "HISS": 0.0}, "Marcus's_barrier_eV": {"HSE06": 0.04, "HISS": 0.0}, "absorbed_light_that_frees_the_carrier_eV": {"HSE06": 0.86, "HISS": 1.49}, "direct_multiphonon_cross_section_at_300_K_cm²": {"HSE06": 1.6e-17}, "in_HSE06": {"coupling_eV_per_u½Å": 0.1, "coupling_taken_at": "K_Ga(+1)", "Sommerfeld_factor_at_300_K": 0.0056, "coefficient_at_300_K_cm³_per_s": 1.6e-10, "cross_section_cm²": {"150 K": 1.7e-18, "450 K": 4.4e-17}, "its_activation_energy_near_300_K_eV": 0.07}}, "agreement_between_methods": {"the_level_lies": {"in the gap's lower half": "HSE06, DD-r²SCAN and HISS", "outside the gap": "r²SCAN"}, "the_electron's_capture_is": {"inverted": "HSE06, DD-r²SCAN, HISS and r²SCAN"}, "the_hole's_capture_is": {"not inverted": "HSE06, DD-r²SCAN, HISS and r²SCAN"}, "range_of_λ_among_the_hybrids_as_percent_of_its_mean": 23}, "atoms_in_HSE06": {"orbital_that_takes_the_carrier": "By Löwdin's projections at x = 0.5 and one k-point, which can make like atoms differ, it has 72% on N1 (mostly p) and 5% on N7 (mostly p), and 4% on the half of the atoms that is furthest from the defect.", "bonds_and_near_distances_that_change_most_Å_from_+2_to_+1": ["Ga1–N1 1.964 → 1.874", "N5–K1 3.125 → 3.207", "Ga3–N1 1.946 → 1.868", "Ga2–N1 1.946 → 1.868", "Ga1–N5 1.951 → 1.993", "Ga2–N6 1.931 → 1.967"], "columns": "atom | place at x = 0, in Å from the defect's middle | move to x = 1, in Å | moments at x = 0 and 1, in μB | Bader charges likewise", "nearest_atoms": ["K1 | 0.00 0.00 0.00 | 0.00 0.18 0.06 | 0.00 0.06 | 0.79 0.77", "N1 | 0.00 -2.26 -0.74 | 0.00 0.16 0.06 | -0.72 0.01 | -1.25 -1.70", "N2 | 1.96 1.13 -0.74 | 0.03 0.01 -0.02 | 0.72 0.73 | -1.25 -1.25", "N3 | -1.96 1.13 -0.74 | -0.03 0.01 -0.02 | 0.73 0.73 | -1.25 -1.25", "N4 | 0.00 0.00 2.40 | 0.00 -0.01 0.03 | -0.71 -0.71 | -1.27 -1.27", "N5 | 0.00 0.00 -3.12 | 0.00 0.01 -0.02 | 0.01 0.02 | -1.67 -1.67", "Ga1 | 0.00 -1.90 -2.67 | 0.00 0.00 0.13 | -0.02 0.00 | 1.69 1.69", "Ga2 | -1.68 -2.84 0.05 | 0.09 0.04 -0.04 | -0.02 0.00 | 1.69 1.69", "Ga3 | 1.67 -2.85 0.05 | -0.09 0.04 -0.04 | -0.02 0.00 | 1.69 1.69", "N6 | -3.19 -1.83 -0.61 | 0.00 -0.01 0.00 | 0.00 0.00 | -1.68 -1.68", "N7 | -1.61 -4.64 -0.62 | -0.01 0.00 0.01 | -0.04 0.00 | -1.67 -1.69", "N8 | 1.61 -4.65 -0.61 | 0.01 -0.01 0.01 | -0.04 0.00 | -1.67 -1.69"]}, "curves_in_HSE06": {"columns": "x | Q in u½Å | the cell's energy in eV above its own minimum, of K_Ga(+2) | of K_Ga(+1). Brackets mark a point that the curve leaves out, as one charge's electrons are changing their state there or before it, and a dash one that wasn't obtained.", "points": ["-2.35 | -5.42 | 2.582 | (3.191)", "-1.70 | -3.92 | 1.388 | (1.962)", "-1.10 | -2.54 | 0.593 | (1.134)", "-0.53 | -1.22 | 0.139 | (0.641)", "0.00 | 0.00 | 0.000 | (0.420)", "0.25 | 0.58 | 0.032 | 0.277", "0.50 | 1.15 | 0.126 | 0.129", "0.75 | 1.73 | 0.282 | 0.033", "1.00 | 2.31 | 0.496 | 0.000", "1.52 | 3.50 | (0.963) | 0.149", "2.03 | 4.69 | – | 0.607", "2.56 | 5.90 | – | 1.403", "3.11 | 7.18 | – | 2.600"]}, "host_crystal": {"primitive_cell_Å": ["3.1839 0.0000 0.0000", "-1.5920 2.7574 0.0000", "0.0000 0.0000 5.1846"], "supercell_matrix": [[3, -1, 1], [-2, -3, 2], [1, -2, -2]], "nearest_image_Å": 12.6, "masses_of_one_band_and_valley_in_HSE06": {"electron": {"density_of_states": 0.2, "harmonic_mean": 0.2}, "hole": {"density_of_states": 1.4, "harmonic_mean": 0.51}}}, "notes_on_the_results": {"notes_with_values_in_HSE06_unless_they_name_another_method": ["In the search for starts K_Ga(+2) had another spin within 0.1 eV, so its spin is undecided.", "In r²SCAN the search's lowest K_Ga(+2) had a net spin of 2 μB, but that method's values here are at HSE06's spin.", "K_Ga(+2) has opposed moments, and may be a broken-symmetry stand-in for its true spin state.", "In the search for starts K_Ga(+1) had another spin within 0.1 eV, so its spin is undecided.", "K_Ga(+1) has opposed moments, and may be a broken-symmetry stand-in for its true spin state.", "In HSE06, DD-r²SCAN, HISS and r²SCAN K_Ga(+1) changes its electronic state on the way to the conduction band, probably as its remaining hole hops to the carrier's atom. Its curve is extended from before that change.", "In r²SCAN the level lies outside the gap, so one of the two charges would give up its carrier to a band."]}, "run_times": ["HSE06 relaxation and search for lower electronic states in our DFT code, 3 runs (156 atoms): 21 to 38 s each on one H200.", "HSE06 in our DFT code: both charges' relaxations, the points of both curves, and the searches for lower electronic states (156 atoms): 278 s on one H200.", "HSE06 relaxation of the perfect supercell, and band edges in the primitive cell, in our DFT code (156 atoms): 19 s on one H200.", "HSE06 electron–phonon couplings with the band edges in our DFT code (156 atoms): 82 s on one H200.", "DD-r²SCAN in our DFT code: both charges' relaxations, the points of both curves, and the searches for lower electronic states (156 atoms): 301 s on one H200.", "DD-r²SCAN relaxation of the perfect supercell, and band edges in the primitive cell, in our DFT code (156 atoms): 17 s on one H200.", "HISS in our DFT code: both charges' relaxations, the points of both curves, and the searches for lower electronic states (156 atoms): 309 s on one H200.", "HISS relaxation of the perfect supercell, and band edges in the primitive cell, in our DFT code (156 atoms): 28 s on one H200.", "r²SCAN in our DFT code: both charges' relaxations, the points of both curves, and the searches for lower electronic states (156 atoms): 1,075 s on 32 vCPUs (AMD EPYC).", "r²SCAN relaxation of the perfect supercell, and band edges in the primitive cell, in our DFT code (156 atoms): 12 s on one H200."]}